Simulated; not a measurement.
{"formula": "Y3ZrCo8", "space_group": "R3m", "property": "magnetic moments under pressure", "method": {"name": "r²SCAN, from cells of slightly less and more volume with the shape and atoms relaxed, at 0 K", "program": "dft", "known_error": "In our tests of r²SCAN on three strongly magnetic metals, the net moment's fall with pressure was within 12% of the measured one in two of them, but three times too small in YFe₂, and in 29 crystals whose d ln m/d ln V was 1 or more, another meta-GGA found no magnetic order in half, and typically differed by a factor of two in the rest."}, "notes": ["The remaining notes are on the crystal's structure and ground state.", "r²SCAN puts the magnetic metals Cr, Fe and Co too low in energy beside many of their compounds, so one that has been made can seem unstable, most of all where that element is among its competing phases.", "r²SCAN can give a metal moments that are too large, or that the real one lacks, and can choose the wrong order."], "values": {"log_moment_slope_with_log_volume": null, "hydrostatic_bulk_modulus_GPa": null}, "structure": {"cell": {"a": 5.032, "c": 24.563}, "sites": [["Y", "3a", 0, 0, 0], ["Y", "3a", 0, 0, 0.1255], ["Y", "3a", 0, 0, 0.4998], ["Zr", "3a", 0, 0, 0.6245], ["Co", "3a", 0, 0, 0.3121], ["Co", "3a", 0, 0, 0.8121], ["Co", "9b", 0.1654, 0.8346, 0.8977], ["Co", "9b", 0.1683, 0.8317, 0.3937]], "relaxed_in": "r²SCAN", "starting_structure": "a calculated one from the Alexandria database"}, "ground_state": {"method": "r²SCAN", "program": "dft", "energy_above_hull_meV_per_atom": 65, "magnetic_order": "ferrimagnetic"}, "notes_on_the_results": {"notes": ["Under pressure the cell has a strain that costs next to nothing, so no slope is given."]}, "run_times": {"this_property": ["r²SCAN relaxation in a fixed cell, 3 runs (12 atoms, 500 k-points, spin-polarised): from 76 s (3 steps) to 2.5 min (7 steps) on 16 vCPUs (Intel Xeon), summing to 5.3 min."]}}